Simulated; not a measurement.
{"formula": "TaV5Ru6", "space_group": "Cmmm", "property": "magnetic ground state among collinear orders", "method": {"name": "r²SCAN", "program": "dft", "known_error": "On metals of V to Ni other than oxides and halides in our tests, it told rightly whether a magnet has a net moment or is an antiferromagnet in 82 of 96, made strong magnets' net moments 14% too large on average, and gave moments to 13 of 22 that have no magnetic order. Its competing phases and elements may have used any of our builds. Put on one zero, their energies agreed within 0.13 meV per atom in nine of ten, but about one magnetic run in fifty ended in another state."}, "notes": ["The moments are spins alone, and a site's is that within a sphere whose radius is about 0.4 of its atom's shortest bond.", "A label such as V1 counts that element's sites, in the structure's order.", "The values with spin–orbit coupling rest on a further run, with no atom moved and the spins started along c. All the others leave it out.", "The polarisation is averaged over about 0.1 eV.", "Moments that are too large can reverse the polarisation's sign, as they do in iron.", "In our tests r²SCAN made most magnetic metals' net moments too large, a few by over half. A weak moment can be several times too large, and even a large one may not be real."], "caution": "Some of these results are doubtful; see the notes after them.", "structure": {"cell": {"a": 4.275, "b": 12.812, "c": 6.089}, "sites": [["Ta", "2a", 0, 0, 0], ["V", "2d", 0, 0, 0.5], ["V", "4i", 0, 0.3276, 0], ["V", "4j", 0, 0.3326, 0.5], ["Ru", "4l", 0, 0.5, 0.2585], ["Ru", "8n", 0, 0.1664, 0.2589]], "relaxed_in": "r²SCAN", "starting_structure": "a calculated one from the Alexandria database"}, "values": {"magnetic_order": "ferromagnetic", "kind_of_order_is_decided_in_this_method": true, "net_moment_μB_per_formula_unit": 4.9, "magnetisation_T": 0.34, "site_moments_μB": {"Ta": 0.08, "V1": 0.69, "V2": 1.32, "V3": 0.86, "Ru1": -0.1, "Ru2": -0.15}, "spin_polarisation_at_fermi_level_percent": 72, "with_spin_orbit": {"sizes_of_spin_moments_μB": {"V": {"from": 0.58, "to": 1.29}}, "net_spin_moment_μB_per_formula_unit": 4.63}, "without_it_on_the_same_k_points": {"sizes_of_spin_moments_μB": {"V": {"from": 0.59, "to": 1.29}}, "net_spin_moment_μB_per_formula_unit": 4.66}, "list_of_orders": [{"order": "spins opposed in none of the V2–V2 pairs at 2.89 Å, all of the V1–V3 pairs at 3.00 Å, none of the V3–V3 pairs at 3.04 Å and none of the V2–V3 pairs at 3.06 Å", "energy_meV_per_magnetic_atom": 0}, {"order": "spins opposed in none of the V2–V2 pairs at 2.89 Å, none of the V1–V3 pairs at 3.00 Å, all of the V3–V3 pairs at 3.04 Å and half of the V2–V3 pairs at 3.06 Å (0.3 to 1.3 μB on V)", "energy_meV_per_magnetic_atom": 39}, {"order": "spins opposed in none of the V2–V2 pairs at 2.89 Å, none of the V1–V3 pairs at 3.00 Å, none of the V3–V3 pairs at 3.04 Å and half of the V2–V3 pairs at 3.06 Å", "energy_meV_per_magnetic_atom": 40}, {"order": "spins opposed in all of the V2–V2 pairs at 2.89 Å, all of the V1–V3 pairs at 3.00 Å, all of the V3–V3 pairs at 3.04 Å and none of the V2–V3 pairs at 3.06 Å (0.4 to 1.2 μB on V)", "energy_meV_per_magnetic_atom": 52}]}, "ground_state": {"method": "r²SCAN", "program": "dft", "energy_above_hull_meV_per_atom": 49}, "notes_on_the_results": {"notes": ["By their coarse meshes of k-points, the list's energies can be several meV off.", "This is the lowest state found from 30 collinear starts. The list's distances and energies, per V, are from rougher runs with fewer k-points, on the structure relaxed from parallel spins. With the two compared states relaxed and with the full k-points, the best other state (spins opposed in none of the V2–V2 pairs at 2.89 Å, none of V1–V3 at 3.00 Å, none of V3–V3 at 3.04 Å and half of V2–V3 at 3.06 Å) lies 28 meV per V higher. The list leaves out further states, from +46 up.", "The best other state, which lay at +40 meV per V in the rougher runs, has relaxed into a structure that differs from the ground state's by a strain of up to 2.0% and shifts of up to 0.07 Å. A start with parallel spins that is relaxed from there reaches no clearly lower form."]}}